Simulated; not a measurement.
{"formula": "YNiAl5", "space_group": "P4/mmm", "property": "electric field gradients and quadrupole couplings", "method": {"name": "r²SCAN", "program": "our DFT code", "known_error": "In our tests on 74 crystals, 83 quadrupole couplings of various elements lay typically 10% from the measured ones, and within 25% four times in five, though small ones can be far off."}, "notes": ["The gradients are for atoms at rest. Vzz is the tensor's principal value of largest size. A coupling is the size of eQVzz/h, for the isotope's tabulated quadrupole moment Q (Stone, IAEA, INDC(NDS)-0833, 2021). A site's number counts its element's sites in the structure's order.", "The gradient at Ni is less sure than the known error says. In our repeats of gradients over 0.3 × 10²¹ V/m² that passed our other checks, our DFT code's and VASP's sizes differed by over a quarter at 17 of 48 sites of Ni and 12 of 44 of Ir, against 4% of all others."], "caution": "Some of these results are doubtful; see the notes after them.", "values": {"sites": {"Y": {"Vzz_1e21_V_per_m2": 0.66, "asymmetry": 0.0}, "Ni": {"Vzz_1e21_V_per_m2": -0.31, "asymmetry": 0.0, "isotope": "61Ni", "quadrupole_coupling_size_MHz": 1.21, "highest_NQR_line_MHz": 0.604}, "Al1": {"Vzz_1e21_V_per_m2": 1.87, "asymmetry": 0.0, "Vzz_axis": "along c", "isotope": "27Al", "quadrupole_coupling_size_MHz": 6.62, "highest_NQR_line_MHz": 1.98}, "Al2": {"Vzz_1e21_V_per_m2": 3.68, "asymmetry": 0.29, "Vzz_axis": "at right angles to c", "isotope": "27Al", "quadrupole_coupling_size_MHz": 13.0, "highest_NQR_line_MHz": 3.85}}}, "structure": {"cell": {"a": 4.2, "c": 6.808}, "sites": [["Y", "1a", 0, 0, 0], ["Ni", "1b", 0, 0, 0.5], ["Al", "1c", 0.5, 0.5, 0], ["Al", "4i", 0, 0.5, 0.3083]], "relaxed_in": "r²SCAN", "starting_structure": "a calculated one from the Open Quantum Materials Database"}, "ground_state": {"method": "r²SCAN", "program": "our DFT code", "energy_above_hull_meV_per_atom": 42, "magnetic_order": "none"}, "notes_on_the_results": {"notes": ["By Löwdin's projections, Al1's p orbital along the axis of Vzz holds 0.67 electrons, and the two across it 0.76 each on average; Al2's p orbital along the axis of Vzz holds 0.58 electrons, and the two across it 0.80 each on average. These counts move charge from anions to cations, so they compare only between sites with like neighbours, and to about 0.03 electron. In our tests such counts followed large changes of a gradient, but not always those of about 10%.", "At Y and Ni, a coarser mesh of k-points may change the gradient by up to a quarter, or by 0.04 × 10²¹ V/m² where it is small."]}, "run_times": {"this_property": ["Our DFT code, r²SCAN single point with electric field gradients (7 atoms, 3,136 k-points): 8 s on 16 vCPUs (AMD EPYC).", "Our DFT code, r²SCAN single point with electric field gradients (7 atoms, 1,536 k-points): 14 s on 4 vCPUs (AMD EPYC).", "Our DFT code, r²SCAN single point (7 atoms, 720 k-points): 11 s on 4 vCPUs (AMD EPYC).", "Together these used 3.8 vCPU-minutes."]}}